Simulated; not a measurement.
{"formula": "Ti4Ir5In", "space_group": "P4/mmm", "property": "relaxed structure and formation energy", "method": {"name": "r²SCAN", "program": "our DFT code", "known_error": "On alloys and other crystals with few anions or none in our tests, it missed measured formation enthalpies by 0.05 eV per atom and volumes by 1.5% on average. Its competing phases and elements may have used any of our builds. Put on one zero, their energies agreed within 0.13 meV per atom in nine of ten, but about one magnetic run in fifty ended in another state."}, "notes": ["A learned potential took the relaxation's first steps, and DFT finished it. No distortion of lower symmetry was looked for, except any that an order of spins or orbitals brings, so the crystal may be unstable against one.", "The values with spin–orbit coupling rest on a further run, with no atom moved. All the others leave it out. In our tests on six compounds, our DFT code and VASP differed by 0.01 eV per atom on average in the coupling's effect on the formation energy.", "The hull is built from a list of measured and predicted phases of these elements, in the same method. Most of those were relaxed by a learned potential and then loosely by DFT, which in a few left the potential's cell as it was.", "In our tests the cohesive energies of 22 transition metals missed by 0.4 eV per atom on average, and a compound carries its elements' errors in proportion.", "The states at the Fermi level are averaged over about 0.1 eV.", "A label such as Ti1 counts that element's sites, in the structure's order.", "The formation energy is relative to ω-Ti (lower in r²SCAN than its usual form), fcc Ir and tetragonal In.", "Our list of phases has no other structure of this formula, so none was compared."], "caution": "Some of these results are doubtful; see the notes after them.", "values": {"formation_energy_eV_per_atom": -0.756, "energy_above_hull_meV_per_atom": 107, "cohesive_energy_eV_per_atom": 6.43, "band_gap_eV": 0.0, "states_at_fermi_level_per_eV_per_atom": 1.01, "unenhanced_sommerfeld_coefficient_mJ_per_K2_per_mol_of_atoms": 2.39, "density_g_per_cm3": 13.7, "volume_Å3_per_atom": 15.36, "magnetic_order": "none", "formation_energy_with_spin_orbit_eV_per_atom": -0.745, "band_gap_with_spin_orbit_eV": 0.0, "states_at_fermi_level_with_spin_orbit_per_eV_per_atom": 1.01, "dimensions_of_bonding": 3, "is_polar": false, "nearest_neighbours_Å": {"Ti–Ir": 2.65, "Ir–In": 2.82}, "neighbours": {"Ti1": "8 Ir at 2.69 Å and 6 Ti (1 at 2.90, 1 at 2.95 and 4 at 3.21 Å)", "Ti2": "8 Ir (4 at 2.65 and 4 at 2.72 Å), 5 Ti (1 at 2.95 and 4 at 3.21 Å) and 1 In at 3.04 Å", "Ir1": "8 Ti at 2.69 Å and 2 Ir at 2.90 Å", "Ir2": "8 Ti (4 at 2.69 and 4 at 2.72 Å) and 2 Ir at 2.88 and 2.90 Å", "Ir3": "4 Ti at 2.65 Å, 4 In at 2.82 Å and 1 Ir at 2.88 Å", "In": "8 Ir at 2.82 Å, 2 Ti at 3.04 Å and 4 In at 3.21 Å"}, "lowest_mixture_of_other_formulas": [{"formula": "Ti3Ir4", "space_group": "P-1", "share_of_atoms": 0.35, "formation_energy_eV_per_atom": -0.93, "structure_is_by_analogy": true}, {"formula": "Ti2Ir3In2", "space_group": "R-3m", "share_of_atoms": 0.35, "formation_energy_eV_per_atom": -0.716, "structure_is_by_analogy": true}, {"formula": "TiIr", "space_group": "Cmmm", "share_of_atoms": 0.3, "formation_energy_eV_per_atom": -0.957, "structure_is_from": "OQMD"}], "energy_above_that_mixture_meV_per_atom": 107}, "structure": {"cell": {"a": 3.212, "c": 14.89}, "sites": [["Ti", "2g", 0, 0, 0.0974], ["Ti", "2g", 0, 0, 0.2956], ["Ir", "1c", 0.5, 0.5, 0], ["Ir", "2h", 0.5, 0.5, 0.1946], ["Ir", "2h", 0.5, 0.5, 0.3878], ["In", "1b", 0, 0, 0.5]], "relaxed_in": "r²SCAN", "before_relaxation": {"source": "a calculated one from the Alexandria database", "space_group": "P4/mmm", "cell": {"a": 3.23, "c": 14.975}, "sites": [["Ti", "2g", 0, 0, 0.0969], ["Ti", "2g", 0, 0, 0.2948], ["Ir", "1c", 0.5, 0.5, 0], ["Ir", "2h", 0.5, 0.5, 0.1938], ["Ir", "2h", 0.5, 0.5, 0.3864], ["In", "1b", 0, 0, 0.5]]}}, "notes_on_the_results": {"notes": ["In a separate calculation of its elastic constants at 0 K, a strain lowered the structure's energy, so it came out mechanically unstable. These values are for it undistorted.", "No lower state came from starting with parallel or opposed spins."]}, "run_times": {"relaxation_and_ground_state": ["The learned potential PET-MAD, first guess at the structure, which DFT may not use (10 atoms): 12 s on 4 vCPUs (AMD EPYC).", "Our DFT code, r²SCAN single point, 18 runs (10 atoms): from 14 s (256 k-points, light settings) to 63 s (256 k-points, spin-polarised, light settings) on 4 vCPUs (Intel Xeon), summing to 11 min.", "Our DFT code, r²SCAN single point, 2 runs (20 atoms, 128 k-points, spin-polarised, light settings): 14 to 22 s each on 16 vCPUs (Intel Xeon).", "Our DFT code, r²SCAN relaxation (10 atoms, 256 k-points, 7 steps): 30 s on 4 vCPUs (Intel Xeon).", "Our DFT code, r²SCAN single point with band energies (10 atoms, 288 k-points, bands at 162 k-points): 6 s on 16 vCPUs (AMD EPYC).", "Our DFT code, r²SCAN single point with density of states (10 atoms, 162 k-points, 1,296-point k-mesh for the density of states): 24 s on 4 vCPUs (Intel Xeon).", "Our DFT code, r²SCAN+SOC single point with density of states (10 atoms, 162 k-points, 1,296-point k-mesh for the density of states): 23 s on 16 vCPUs (AMD EPYC).", "Together these used 66 vCPU-minutes."]}}